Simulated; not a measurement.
{"formula": "CaAsO2I", "space_group": "P2_1/m", "property": "refractive index and optical absorption", "method": {"name": "r²SCAN by independent particles, moved to HSE06's gap, without excitons, local fields, phonons or spin–orbit coupling", "program": "dft", "known_error": "In our tests on 54 crystals with direct gaps over 1.2 eV, it missed the refractive index measured below the gap by 3% on average, while Abbe numbers were about a quarter too high, and absorption near the edge was often only half the measured."}, "notes": ["Local fields, which are strong in a molecule or a molecular ion, would lower the index most along its bonds, and can halve the birefringence. If p, d or f levels of I form a band edge, spin–orbit coupling mixes them, which can brighten a weak or forbidden transition, though not one that parity forbids, and can shrink the spread between polarisations.", "The onsets share the error of HSE06's gap. In our tests on 150 semiconductors to which it gave 1 to 4 eV, HSE06 missed the measured gap by 0.3 eV on average, and was up to about 1 eV too narrow in ionic ones.", "Coordinates of k are in the reciprocal axes of the conventional cell.", "The remaining notes are on the crystal's structure and ground state.", "The gap in r²SCAN is typically 20 to 30% too narrow, by our tests.", "With spin–orbit coupling a gap in r²SCAN is usually too narrow, so it needn't be nearer the real one than the gap without."], "caution": "Some of these results are doubtful; see the notes after them.", "structure": {"cell": {"a": 7.123, "b": 4.112, "c": 7.24, "beta": 104.13}, "sites": [["Ca", "2e", 0.0766, 0.25, 0.3268], ["As", "2e", 0.5927, 0.25, 0.38], ["O", "2e", 0.4251, 0.25, 0.5401], ["O", "2e", 0.8341, 0.25, 0.5214], ["I", "2e", 0.2225, 0.25, 0.938]], "relaxed_in": "r²SCAN", "starting_structure": "a calculated one from the Alexandria database"}, "values": {"refractive_index_at_long_wavelengths": 2.07, "electronic_permittivity": 4.29, "refractive_index_at_589_nm": 2.14, "refractive_index_at_589_nm_by_polarisation": {"at 52° from c": 2.07, "at 38° from a": 2.14, "along b": 2.19}, "birefringence_at_long_wavelengths": 0.104, "birefringence_at_589_nm": 0.123, "abbe_number": 23, "onset_of_direct_absorption_at_1_per_μm_eV": 4.35, "onset_above_band_gap_eV": 0.46, "onset_of_direct_absorption_at_10_per_μm_eV": 4.56, "direct_absorption_at_589_nm_per_μm": 0, "efficiency_of_an_ideal_solar_cell_0.5_μm_thick_by_direct_absorption_percent": 0.0}, "ground_state": {"method": "r²SCAN", "program": "dft", "energy_above_hull_meV_per_atom": 37, "magnetic_order": "none"}, "notes_on_the_results": {"notes": ["Every transition is moved up by 0.70 eV, which makes the least direct gap 4.35 eV, as in HSE06. The band gap in HSE06 is 3.89 eV, and without phonons nothing is absorbed between the two.", "The transition across r²SCAN's least direct gap, at a point near k = (0.34, 0.34, 0.12), is weak: its Kane energy 2|p|²/m is 0.69 eV, as a mean over polarisations. The first transition at that point whose mean Kane energy is 1 eV or more lies 1.43 eV higher.", "Some polarisation reaches 1 per μm at 4.35 eV, and at 4.50 eV all of them do, a spread of 0.16 eV. The first polarisation lies at 31° from a and the last at 51° from c, 84° apart.", "Up to 11 eV, the mean ε₂, smoothed by 0.1 eV, has a peak of 7.7 at 6.3 eV.", "Spin–orbit coupling, which is left out, narrows the least direct gap by 0.13 eV, and may move the onsets by as much."]}, "run_times": {"this_property": ["HSE06 single point with band energies (10 atoms, 45 k-points, bands at 7 k-points): 16 s on 16 vCPUs (Intel Xeon).", "r²SCAN single point with independent-particle optics (10 atoms, 80 k-points, 104 bands, k·p interpolation between the k-points): 67 s on 4 vCPUs (Intel Xeon).", "r²SCAN single point with independent-particle optics (10 atoms, 80 k-points, 1 k-point for the optics, 32 empty bands): 37 s on 4 vCPUs (Intel Xeon).", "Together these used 11 vCPU-minutes."]}}